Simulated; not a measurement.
{"formula": "Na3SnSiO4(BO3)", "space_group": "P2_1/m", "property": "Mössbauer parameters", "of": {"nucleus": "119Sn"}, "method": {"name": "r²SCAN", "program": "dft", "known_error": "In our tests its isomer shifts missed 27 measured ones by 0.12 mm/s on average, and its splittings were typically a quarter off, and too large for tin(II)."}, "notes": ["The parameters are for atoms at rest. Velocities are for the γ ray of 23.87 keV. The splitting has the sign of eQVzz, for the excited level's tabulated quadrupole moment Q of −132 mb (Stone, IAEA, INDC(NDS)-0833, 2021).", "The isomer shift is against CaSnO₃ or SnO₂, from the density at the nucleus by a straight line that is fitted to the measured shifts of 27 sites. How well it ranks similar crystals hasn't been tested.", "Spin–orbit coupling is left out, which can move the gradients at and beside Sn. In our tests it moved some heavy elements' by next to nothing, and Bi's in Bi₂Se₃ by over half.", "The remaining notes are on the crystal's structure and ground state.", "The gap in r²SCAN is typically 20 to 30% too narrow, by our tests."], "structure": {"cell": {"a": 5.281, "b": 6.677, "c": 8.987, "beta": 91.56}, "sites": [["Na", "2e", 0.2337, 0.25, 0.0803], ["Na", "4f", 0.2538, 0.5065, 0.7509], ["Sn", "2e", 0.7831, 0.25, 0.6603], ["Si", "2e", 0.2837, 0.25, 0.4243], ["B", "2e", 0.7214, 0.25, 0.9394], ["O", "2e", 0.1394, 0.25, 0.5811], ["O", "2e", 0.5239, 0.25, 0.8298], ["O", "2e", 0.591, 0.25, 0.4613], ["O", "2e", 0.6814, 0.25, 0.0851], ["O", "2e", 0.9599, 0.25, 0.8746], ["O", "4f", 0.2087, 0.0579, 0.3211]], "relaxed_in": "r²SCAN", "starting_structure": "a calculated one from the Materials Project"}, "values": {"sites": {"Sn": {"isomer_shift_mm_per_s": 0.04, "quadrupole_splitting_mm_per_s": 0.29, "Vzz_1e21_V_per_m2": -3.46, "asymmetry": 0.1, "Vzz_axis": "at 47° to its shortest bond (to O)"}}}, "ground_state": {"method": "r²SCAN", "program": "dft", "energy_above_hull_meV_per_atom": 0, "magnetic_order": "none"}, "notes_on_the_results": {"notes": ["By Löwdin's projections, Sn's valence shell holds 0.79 s and 1.43 p electrons, of which the p orbital along the axis of Vzz holds 0.46 electrons, and the two across it 0.49 each on average. These counts move charge from anions to cations, so they compare only between sites with like neighbours, and to about 0.03 electron. In our tests an imbalance of under 0.2 electron followed the gradient poorly. In a few test crystals an s electron was worth about +3.6 mm/s of shift, and a p electron −0.4."]}, "run_times": {"this_property": ["r²SCAN single point with electric field gradients (26 atoms, 120 k-points): 12 s on 16 vCPUs (Intel Xeon).", "r²SCAN single point (26 atoms, 120 k-points): 10 s on 16 vCPUs (Intel Xeon).", "Together these used 5.9 vCPU-minutes."]}}